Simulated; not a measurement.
{"formula": "KSnF3", "space_group": "P-1", "property": "relaxed structure and formation energy", "method": {"name": "r²SCAN", "program": "dft", "known_error": "On oxides and halides in our tests, it missed measured formation enthalpies by 0.07 eV per atom and volumes by 1% on average. Its competing phases and elements may have used any of our builds. Put on one zero, their energies agreed within 0.13 meV per atom in nine of ten, but about one magnetic run in fifty ended in another state."}, "notes": ["A learned potential took the relaxation's first steps, and DFT finished it. No distortion of lower symmetry was looked for, except any that an order of spins or orbitals brings, so the crystal may be unstable against one.", "The values with spin–orbit coupling rest on a further run, with no atom moved. All the others leave it out.", "The hull is built from a list of measured and predicted phases of these elements, in the same method. Most of those were relaxed by a learned potential and then loosely by DFT, which in a few left the potential's cell as it was.", "A label such as K1 counts that element's sites, in the structure's order.", "The formation energy is relative to bcc K, grey Sn and F₂ molecules.", "The gap of a halide in r²SCAN is typically 25 to 35% too narrow, by our tests."], "values": {"formation_energy_eV_per_atom": -2.711, "energy_above_hull_meV_per_atom": 0, "cohesive_energy_eV_per_atom": 4.06, "band_gap_eV": 3.73, "gap_is_direct": false, "least_direct_gap_eV": 3.82, "density_g_per_cm3": 3.83, "volume_Å3_per_atom": 18.65, "magnetic_order": "none", "formation_energy_with_spin_orbit_eV_per_atom": -2.705, "band_gap_with_spin_orbit_eV": 3.72, "least_direct_gap_with_spin_orbit_eV": 3.8, "dimensions_of_bonding": 3, "is_polar": false, "nearest_neighbours_Å": {"Sn–F": 2.02, "K–F": 2.59}, "neighbours": {"K1": "9 F at 2.65 to 3.21 Å [2 more F at 3.56 to 3.65 Å]", "K2": "7 F (6 at 2.59 to 2.75 and 1 at 3.20 Å)", "K3": "8 F at 2.62 to 2.84 Å", "K4": "9 F at 2.66 to 3.19 Å [1 more F at 3.73 Å]", "Sn1, Sn2, Sn3 and Sn4": "4 F at 2.02 to 2.36 Å [SnF₄, all to one side, with angles of 76 to 159°]", "F1, F7 and F11": "2 Sn at 2.20 to 2.36 Å (119 to 128° apart) and 2 K at 2.62 to 2.75 Å", "F2, F4, F6, F9 and F12": "1 Sn at 2.03 to 2.07 Å and 3 K at 2.61 to 2.99 Å", "F3": "1 Sn at 2.02 Å and 2 K at 2.70 and 2.84 Å", "F5": "2 Sn at 2.22 Å (133° apart) and 2 K at 2.59 and 3.19 Å", "F8 and F10": "1 Sn at 2.04 to 2.08 Å and 4 K at 2.72 to 3.21 Å"}, "shortest_distances_of_other_pairs_Å": {"K–K": 3.68, "K–Sn": 3.69, "Sn–Sn": 3.92}, "lowest_mixture_of_other_formulas": [{"formula": "K2SnF6", "space_group": "P-3m1", "share_of_atoms": 0.9, "formation_energy_eV_per_atom": -2.989, "structure_is_from": "the Materials Project"}, {"formula": "Sn", "share_of_atoms": 0.1}], "energy_above_that_mixture_meV_per_atom": -21}, "measured": ["Measured at 293 K: a = 8.080 Å, b = 9.975 Å, c = 10.321 Å, α = 80.02°, β = 72.39° and γ = 74.50° (European Journal of Solid State and Inorganic Chemistry 30, 87, 1993; COD 4030502). The relaxed volume is 1.9% smaller. In the measured cell, the relaxed fractional coordinates put every atom within 0.18 Å of its measured place.", "Measured: volume 19.00 Å³/atom (293 K, diffraction)."], "structure": {"cell": {"a": 7.997, "b": 9.964, "c": 10.246, "alpha": 80.92, "beta": 72.6, "gamma": 73.89}, "sites": [["K", "2i", 0.0451, 0.3815, 0.3612], ["K", "2i", 0.2391, 0.5193, 0.9889], ["K", "2i", 0.244, 0.0102, 0.4895], ["K", "2i", 0.4468, 0.6506, 0.6086], ["Sn", "2i", 0.0378, 0.1215, 0.1449], ["Sn", "2i", 0.2326, 0.248, 0.7454], ["Sn", "2i", 0.2909, 0.7142, 0.257], ["Sn", "2i", 0.4736, 0.8557, 0.8701], ["F", "2i", 0.0508, 0.6343, 0.2341], ["F", "2i", 0.0623, 0.324, 0.0792], ["F", "2i", 0.0877, 0.8633, 0.3602], ["F", "2i", 0.1119, 0.8131, 0.6665], ["F", "2i", 0.2297, 0.778, 0.8951], ["F", "2i", 0.2413, 0.2743, 0.5429], ["F", "2i", 0.2444, 0.1389, 0.2463], ["F", "2i", 0.2632, 0.5767, 0.4273], ["F", "2i", 0.2671, 0.4455, 0.7401], ["F", "2i", 0.42, 0.3545, 0.1663], ["F", "2i", 0.4541, 0.7856, 0.3582], ["F", "2i", 0.4463, 0.9056, 0.6745]], "relaxed_in": "r²SCAN", "before_relaxation": {"source": "a measured one from the Crystallography Open Database", "space_group": "P-1", "cell": {"a": 8.08, "b": 9.975, "c": 10.321, "alpha": 80.02, "beta": 72.39, "gamma": 74.5}, "sites": [["K", "2i", 0.0432, 0.377, 0.37], ["K", "2i", 0.2395, 0.5233, 0.9901], ["K", "2i", 0.2464, 0.0115, 0.4913], ["K", "2i", 0.4475, 0.6496, 0.6069], ["Sn", "2i", 0.0392, 0.1227, 0.1441], ["Sn", "2i", 0.2225, 0.251, 0.75], ["Sn", "2i", 0.2906, 0.7218, 0.2604], ["Sn", "2i", 0.4729, 0.8569, 0.8693], ["F", "2i", 0.0425, 0.6282, 0.2334], ["F", "2i", 0.0645, 0.3227, 0.0728], ["F", "2i", 0.082, 0.8567, 0.368], ["F", "2i", 0.1121, 0.8101, 0.6743], ["F", "2i", 0.2182, 0.7905, 0.9064], ["F", "2i", 0.2438, 0.2783, 0.547], ["F", "2i", 0.2453, 0.1421, 0.2461], ["F", "2i", 0.2681, 0.5778, 0.4241], ["F", "2i", 0.2801, 0.4391, 0.7433], ["F", "2i", 0.4384, 0.352, 0.1576], ["F", "2i", 0.4434, 0.7955, 0.3561], ["F", "2i", 0.4472, 0.9024, 0.6757]]}}, "notes_on_the_results": {"notes": ["Through its 4 F, each Sn shares corners with 2 Sn (Sn–F–Sn 119 to 133°). That count leaves out K.", "Another structure of this formula, one built by analogy with a form of CsSnF₃, in space group Pnma, lies 13 meV per atom above the crystal.", "The relaxed crystal is itself among the listed phases, one from the Materials Project, and the Materials Project or the COD lists a sample in its space group.", "No moments survive from a start with parallel spins.", "The band gap is indirect, from the zone-boundary point k = (0, 0.5, 0) to a point near k = (0.14, 0.14, −0.26). The least direct gap lies at a point near k = (0.1, 0.33, −0.07). Here k is in the reciprocal axes of the conventional cell."]}, "run_times": {"relaxation_and_ground_state": ["The learned potential PET-MAD, first guess at the structure, which DFT may not use (40 atoms): 21 s on 4 vCPUs (AMD EPYC).", "r²SCAN single point, 3 runs (40 atoms): from 10 s (12 k-points) to 26 s (60 k-points) on 16 vCPUs (AMD EPYC), summing to 56 s.", "r²SCAN relaxation (40 atoms, 18 k-points, 7 steps): 33 s on 16 vCPUs (AMD EPYC).", "r²SCAN single point with band energies, 4 runs (40 atoms, 18 k-points): from 27 s (bands at 30 k-points) to 41 s (bands at 60 k-points) on 16 vCPUs (AMD EPYC), summing to 2.3 min.", "r²SCAN+SOC single point with band energies (40 atoms, 12 k-points, bands at 15 k-points): 46 s on 16 vCPUs (AMD EPYC).", "Together these used 74 vCPU-minutes."]}}